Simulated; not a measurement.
{"formula": "Zn2TeSe", "space_group": "P-4m2", "property": "point defect", "of": {"defect": "N on Te's site"}, "method": {"name": "HSE06 supercell at one k-point, with the atoms held where r²SCAN+rVV10 left them after a search in PBEsol, and corrected for its size", "program": "VASP 6.6.1, with our DFT code for the band gap and the permittivities, and pydefect 0.10.1 for the correction", "known_error": "Only two deep acceptors' levels were checked, which were 0.06 and 0.13 eV deeper than measured."}, "notes": ["Charges from +1 to −1 were calculated, in a supercell of 48 atoms whose images lie 11.0 Å apart. There, at one mean-value k-point, away from Γ, VASP relaxed six defect structures with PBEsol, and then, with r²SCAN+rVV10, the best at each charge that the defect held. A relaxation stops, often at its first step in the second functional, once it is predicted to gain under 4 meV more in the first or 8 meV in the second, and that gain is counted. One that runs out of steps may have up to 50 meV left. The size correction (after Kumagai and Oba) uses a static permittivity of 9.9 to 10.1 by axis.", "Only the nearest neighbours are listed, so longer bonds may be left out.", "A shallow level's depth isn't the hybrid's own, since the model takes its mass and permittivity from the study in r²SCAN.", "The remaining notes are on the crystal's structure and ground state.", "The gap in r²SCAN+rVV10 is typically 20 to 30% too narrow, by our tests.", "With spin–orbit coupling a gap in r²SCAN+rVV10 is usually too narrow, so it needn't be nearer the real one than the gap without."], "caution": "Some of these results are doubtful; see the notes after them.", "values": {"host_band_gap_eV": 1.99, "stable_charges": [0, -1], "transition_levels": [{"charges": "0/-1", "above_valence_band_eV": 0.07, "below_conduction_band_eV": 1.91, "kind": "shallow acceptor"}]}, "structure": {"cell": {"a": 4.152, "c": 5.847}, "sites": [["Zn", "2g", 0, 0.5, 0.2686], ["Te", "1a", 0, 0, 0], ["Se", "1c", 0.5, 0.5, 0.5]], "relaxed_in": "r²SCAN+rVV10", "starting_structure": "an ordered model of a disordered alloy, made by putting other elements into a structure from the Materials Project or the Crystallography Open Database and relaxing it with the learned potential PET-OMat"}, "ground_state": {"method": "r²SCAN+rVV10", "program": "our DFT code", "energy_above_hull_meV_per_atom": 25, "magnetic_order": "none"}, "repeats": [{"of": "the study of a defect in HSE06", "report": ["Our DFT code repeated one HSE06 run for each charge that counts, on the structure that was picked from VASP's runs, with its own PAW files. Counting from the valence-band top, it has (0/−1) shallow, about 0.072 eV from the valence-band top by a hydrogen-like model (shallow, about 0.072 eV from the valence-band top by a hydrogen-like model). VASP's values are in brackets. Any hydrogen-like estimate comes from our DFT code's own mass. The gap, the step from the supercell's k-point to the true valence-band top and the permittivity weren't repeated. Our DFT code's orbitals weren't examined, so VASP's runs decide which states count. A shallow level is a hydrogen-like estimate, and the search for a deeper state wasn't repeated.", "VASP finds no donor level, and the states that our DFT code repeated give none.", "The repeat doesn't remove any doubt that the notes give."], "run_times": {"this_calculation": ["Our DFT code, HSE06 single point, 2 runs (48 atoms, 1 k-point): 63 s (charged cell) and 76 s on 16 vCPUs (AMD EPYC).", "pydefect, finite-size charge corrections: 2 s on 4 vCPUs (Intel Xeon).", "Our DFT code, r²SCAN+rVV10 single point with band energies (4 atoms, 245 k-points, bands at 26 k-points): 8 s on 4 vCPUs (AMD EPYC).", "Together these used 38 vCPU-minutes."]}}], "notes_on_the_results": {"notes": ["VASP then ran HSE06 on two of the defect's structures and on the perfect cell, with the atoms held. Those are the states that were stable in r²SCAN or might become so, and the hybrid hasn't tested any other charge. The valence-band top is the perfect cell's highest level, moved by r²SCAN's step from its k-point to the true top, and the gap of 2.0 eV is HSE06's by our DFT code. These values leave out spin–orbit coupling, which narrows the ground state's gap by 0.23 eV.", "As the Fermi level rises through the gap, the defect's charge goes from 0 to −1. (0/−1) is shallow: no deeper state of its hole was found, and a hydrogen-like model with a calculated band mass of 0.53 free-electron masses binds it by roughly 0.072 eV. No positive state was found to be stable in the gap.", "Counting from the valence-band top, the study from r²SCAN+rVV10's energies, in the same gap, has (0/−1) shallow, about 0.072 eV from the valence-band top by a hydrogen-like model.", "At a charge of −1, it has 4 Zn at 1.97 Å, where Te had 4 Zn at 2.60 Å.", "In HSE06 some of the charge is in a band at a charge of 0, so that state is left out.", "These further numbers aren't settled. A state at a charge of 0 isn't counted, since some of the charge is in a band. If it is counted, then by HSE06's own states, at 0 and −1, (0/−1) lies 0.16 eV above the valence-band top. The energy of so spread a hole depends on the cell. At its one k-point, the perfect crystal's highest filled level lies 0.10 eV below the valence-band top, and the hole gains up to 0.11 eV by exchange with itself.", "The remaining notes are on the crystal's structure and ground state.", "Another structure of this formula, one from Alexandria in space group I-42d, lies 11 meV per atom below the crystal."]}, "run_times": {"this_property": ["Our DFT code, r²SCAN single point, 2 runs (4 atoms): 8 s (96 k-points) and 14 s (392 k-points) on 4 vCPUs (Intel Xeon).", "Our DFT code, r²SCAN single point with band energies, 3 runs (4 atoms): from 7 s (96 k-points, bands at 3 k-points) to 19 s (96 k-points, bands at 78 k-points) on 4 vCPUs (Intel Xeon), summing to 35 s.", "Our DFT code, HSE06 single point with band energies (4 atoms, 108 k-points, bands at 1 k-point): 13 s on 16 vCPUs (AMD EPYC).", "Our DFT code, r²SCAN DFPT Γ-point phonons, permittivity and Born charges with their ground state (4 atoms, 150 k-points, 968-point k-mesh for the density and further k-points of its own for the field's response): 1.9 min on 4 vCPUs (Intel Xeon).", "pydefect, finite-size charge corrections, 6 runs: 2 s each on 4 vCPUs (Intel Xeon), summing to 12 s.", "Its runs, timed or not, include those on the perfect crystal, and the semilocal search for the defect's structures."]}}